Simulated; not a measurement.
{"defect": "interstitial O", "place": "1.6 Å into the Ge from interface 2, Ge(001) under GeO₂", "stack": "GeO₂ on Ge(001)", "series": ["interstitial O in a stack of GeO₂ on Ge(001), by its depth at interface 2, Ge(001) under GeO₂"], "model": "The clean cell has 193 atoms and is 11.4 × 11.4 Å in the plane. It repeats 18 Å of Ge and 11 Å of amorphous GeO₂, with no vacuum. In the plane the Ge has r²SCAN's lattice constant (a = 5.677 Å). The film is one small, fully bonded network of about 3.6 g/cm³, which stands in for the glass. The channel's atoms with one, two and three bonds to O number 4, 4 and 0 at interface 1, and 1, 4 and 3 at interface 2. The cell is one of 48 networks that were annealed by switching bonds under a model of springs, with six H atoms on chosen sorts of site. The learned potential PET-MAD relaxed the lowest, and r²SCAN chose among eight for a low energy, a clean gap, a small field in the channel and a usual density. The cell was aged until 47 anneals and pushes with PET-MAD proposed nothing that r²SCAN put 0.01 eV lower. r²SCAN then relaxed its atoms and its period. A real interface has many local structures, and this is only one.", "method": "Plane-wave PAW DFT in our DFT code, with waves that fade out about a cutoff of 510 eV and end at 561, the one k-point (¼, ¼, ¼) and 0.01 eV of Gaussian smearing. The meta-GGA r²SCAN and the screened hybrid HSE06 each relaxed all the atoms, at a fixed lattice. The learned potential PET-MAD, which knows no charge, relaxed 78 starts near this site and proposed 20 forms. Rough neutral single points, and then the relaxed states' orbitals, suggested which charges could be stable with the Fermi level between about -1.6 and 2.0 eV on HSE06's scale below. No charge past ±4 was tried, nor past ±2 in a cell that differs from the clean one only by an O atom or an added H. r²SCAN relaxed the likeliest forms, and some that were built by rule, with the charge +1, 0, −1 or −2. In each charge that it held, it also relaxed any new form among the lowest two that another learned potential found from those forms and 32 or more distortions. That search had two rounds, whose starts and forms are counted together, repeats included. The second had more and other distortions, and handed up to twice as many forms to r²SCAN. HSE06 relaxed the lowest of them and further starts, with the charge +1, 0, −1 or −2. Each charge's lowest state was then solved again, in every functional, with a free spin and a search for lower electronic states. A charge counts only if it stays at the defect. Its periodic images are removed by this study's own solution of Komsa and Pasquarello's model, with a Gaussian charge and a fitted dipole between layers of calculated permittivity, lined up at the far atoms. As a check, HSE06 relaxed each state again in a cell of twice the area, without that search. A layer's band edges are calculated apart, in the same functional on a k-mesh, and lined up by the potential at its inner atoms. They are the bulk material's, and lack a thin layer's confinement, though a monolayer's are those of the lone sheet. A crystal's have r²SCAN's shift from spin–orbit coupling, which nothing else has, and a glass's lie in the tails of its bands. No energy has vibrations or temperature.", "known_errors": "Against 10 measured levels of dangling bonds at Si and SiC under SiO₂, HSE06 was 0.58 eV off on average (28% of the gap). That failed our check, as it did no better between like cases than predicting no change. On Si its +1/0 levels were on average 0.31 eV too low (28%), and its 0/−1 levels 0.13 eV too high (12%). On SiC those of a C adatom over a second-layer C, which may not be the measured centre, were 2.01 eV too high (62%). Against 46 measured levels of main-group defects in bulk crystals, placed in the middle of such stacks' channels, HSE06 gave a value for 43, and was 0.13 eV off on average (7% of the gap). That missed our marks, but beat predicting no change between like cases. Against 24 measured levels of transition metals placed likewise, HSE06 was 0.18 eV off on average (13% of the gap). That passed our check. Against 9 measured levels in insulators, which are less surely assigned, HSE06 gave a value for 7, and was 0.54 eV off on average (8% of the insulator's calculated gap), mostly too low. That missed our marks, but beat predicting no change between like cases. Against 36 measured valence offsets at insulators, HSE06 was 0.73 eV off on average (36% of their size), mostly too low. That missed our marks, but beat predicting no change between like cases. HSE06's isotropic hyperfine couplings were a median of 22% from 9 measured ones. That missed our marks, but beat predicting no change between like cases. This stack's HSE06 barrier for holes from Ge into amorphous GeO₂, as a mean over its interfaces, is 0.64 eV (16%) under the median of 3 laboratories' measurements, which span 0.9 eV. A 4×4 k-mesh moved r²SCAN's formation energies of seven defects by up to 0.03 eV (about 1%) in a stack on Si that is 12 Å wide, and a Si vacancy's by 0.18 eV (about 5%) in one of 11 Å. The search for forms had one round unless the method says two, and it can miss a lower one, above all in a glass. After one round, a harder search put some charge over 0.1 eV lower in r²SCAN in 18 of 70 random defects, by 0.55 eV on average (19% of those formation energies) and up to 1.3. After two, a third round did so in 8 of 50 others, by 0.47 eV on average (23% of those formation energies) and up to 1.0. A state with fewer than two unpaired electrons had our DFT code's light search for lower electronic states, and its standard one lowered none of 180 such states. In 139 defects, VASP's r²SCAN levels on the same structures differed by 0.02 eV on average (0.8% of the first layer's HSE06 gap).", "notes": ["In HSE06's charge −2 the defect's rebonding has left Ge23 short of a bond, about 5 Å away and 4.0 Å into the Ge from interface 2, Ge(001) under GeO₂. A carrier on such an atom counts as staying at the defect, but the place given and the model of the images don't follow it there. ", "A cell of twice the area moves HSE06's energy of charge 0 by +0.18 eV, so the values aren't converged to better than that.", "At a level outside the gap of Ge, one of the two charges would in time give its carrier to those bands. It stays at the defect here, since this thin cell's gap is wider or its own atoms hold it."], "conventions": "Edges, levels and orbitals count from each functional's own valence edge of Ge, where that layer comes nearest to the defect. A formation energy has the Fermi level there, and exchanges atoms with O₂ molecules. Atoms keep their numbers in the clean stack. The near atoms' places count from the defect's centre, with z across the layers. Each is at its periodic image nearest that, so a bond may cross the cell's edge. An IAO charge is an atom's charge in our DFT code's intrinsic atomic orbitals. A distortion includes any shift of whole layers against each other, which so small a cell can exaggerate.", "band_edges_eV": {"HSE06": {"Ge": {"valence": 0.0, "conduction": 0.67}, "amorphous GeO₂": {"valence": -3.17, "conduction": 2.01}}, "HISS": {"Ge": {"valence": 0.0, "conduction": 0.93}, "amorphous GeO₂": {"valence": -3.67, "conduction": 2.62}}, "TASK": {"Ge": {"valence": 0.0, "conduction": 0.73}, "amorphous GeO₂": {"valence": -2.78, "conduction": 2.45}}, "r²SCAN": {"Ge": {"valence": 0.0, "conduction": 0.26}, "amorphous GeO₂": {"valence": -2.48, "conduction": 1.46}}, "G₀W₀ from HSE06, in the bulk crystal, on HSE06's scale, with no like correction to the defect's levels": {"known_error": "G₀W₀'s edges aren't shown to be better than the hybrids'.", "Ge": {"valence": -0.51, "conduction": 0.27}}}, "lowest held charges as the Fermi level rises through the gap of Ge": {"HSE06": ["0"], "HISS": ["0"], "TASK": ["0"], "r²SCAN": ["0"]}, "charge_transition_levels": [{"charges": "0/−2", "eV": {"HSE06": 1.48, "HISS": 1.85, "TASK": 1.49, "r²SCAN": 1.2}, "against Ge": {"over the conduction edge": ["HSE06", "HISS", "TASK", "r²SCAN"]}, "in_HSE06": {"both_charges_can_be_the_lowest": true, "note": "The two charges differ in their bonds, so the distortion and any relaxation energy include that rebonding, which may have a barrier.", "from the edges of Ge, eV": {"over_valence": 1.48, "under_conduction": -0.81}, "from the edges of amorphous GeO₂, eV": {"over_valence": 4.65, "under_conduction": 0.53}, "eV in a cell of twice the area": 1.46}}], "charge_states": [{"charge": "0", "formation_energy_eV": {"HSE06": -2.09, "HISS": -2.29, "r²SCAN": -2.27}, "in_HSE06": {"net_spin_moment_mu_B": 0, "atoms": [{"atom": "O194", "bonds_angstrom": {"Ge1": 1.743, "Ge9": 1.762}, "bond_angles_degrees": [133.1], "iao_charge": -0.81}, {"atom": "Ge1", "bonds_angstrom": {"O179": 1.733, "O194": 1.743, "O161": 1.764, "Ge10": 2.421}, "bond_angles_degrees": [98.8, 101.1, 108.5, 108.7, 115.2, 121.5], "iao_charge": 1.27, "iao_charge_in_the_clean_stack": 0.93}, {"atom": "Ge9", "bonds_angstrom": {"O194": 1.762, "Ge6": 2.4, "Ge22": 2.441, "Ge17": 2.461}, "bond_angles_degrees": [97.8, 105.8, 105.8, 113.3, 116.1, 116.9], "iao_charge": 0.48, "iao_charge_in_the_clean_stack": -0.04}], "new_bonds_angstrom": {"Ge1–O194": 1.74, "Ge9–O194": 1.76}, "broken_bonds_angstrom": {"Ge1–Ge9": 3.22}, "largest_move_of_a_host_atom_angstrom": {"within 5 Å": 0.88, "beyond": 0.69}, "included_correction_for_periodic_images_eV": 0.0, "near_atoms_angstrom": {"O194": [0.0, 0.0, 0.0], "Ge1": [1.62, -0.57, -0.3], "Ge9": [-0.73, 0.9, 1.33], "O179": [1.29, -1.59, -1.67], "O161": [2.6, 0.8, -0.84], "Ge6": [-1.94, 2.49, 0.01], "Ge22": [-2.05, -0.72, 2.59], "Ge10": [2.46, -2.18, 1.29], "Ge17": [0.9, 2.21, 2.63], "H101": [-0.91, 3.49, -0.52], "O143": [-1.49, -3.07, -1.7], "Ge100": [-3.13, 1.61, -1.89], "O149": [-2.05, 1.39, -3.26], "Ge120": [1.81, -1.75, -3.3], "Ge2": [3.63, 2.02, -0.08], "O160": [-3.85, 0.03, -1.57], "Ge14": [-3.42, -2.16, 1.06]}}, "change of HSE06's formation energy in a cell of twice the area, eV": 0.18, "higher_forms_without_the_electronic_search": {"r²SCAN": [{"eV_higher": 3.56, "net_spin_moment_mu_B": 0, "new_bonds_angstrom": {"Ge8–O194": 1.8, "O143–O194": 1.48}, "broken_bonds_angstrom": {"Ge8–O143": 2.71}}, {"eV_higher": 3.64, "net_spin_moment_mu_B": 0, "new_bonds_angstrom": {"Ge5–O194": 1.8, "O160–O194": 1.47}, "broken_bonds_angstrom": {"Ge5–O160": 2.59}}, {"eV_higher": 4.08, "net_spin_moment_mu_B": 0, "new_bonds_angstrom": {"Ge120–O194": 1.79, "O179–O194": 1.48}, "broken_bonds_angstrom": {"Ge120–O179": 2.45}}]}}, {"charge": "−2", "formation_energy_eV": {"HSE06": 0.87, "HISS": 1.41, "r²SCAN": 0.13}, "in_HSE06": {"net_spin_moment_mu_B": 0, "atoms": [{"atom": "O194", "bonds_angstrom": {"Ge14": 1.828, "Ge9": 1.849}, "bond_angles_degrees": [114.1], "iao_charge": -0.86}, {"atom": "Ge14", "bonds_angstrom": {"O194": 1.828, "Ge5": 2.448, "Ge8": 2.449, "Ge22": 2.507}, "bond_angles_degrees": [84.3, 92.9, 96.4, 114.9, 121.5, 123.4], "iao_charge": 0.3, "iao_charge_in_the_clean_stack": -0.11}, {"atom": "Ge23", "bonds_angstrom": {"Ge29": 2.469, "Ge15": 2.491, "Ge32": 2.522}, "bond_angles_degrees": [99.8, 100.2, 101.4], "iao_charge": -0.16, "iao_charge_in_the_clean_stack": 0.0}], "new_bonds_angstrom": {"Ge9–O194": 1.85, "Ge14–O194": 1.83}, "broken_bonds_angstrom": {"Ge14–Ge23": 2.91}, "largest_move_of_a_host_atom_angstrom": {"within 5 Å": 0.77, "beyond": 0.54}, "included_correction_for_periodic_images_eV": 0.09, "near_atoms_angstrom": {"Ge9": [-0.75, 0.42, 0.75], "Ge1": [1.39, -0.34, -0.17], "O194": [-1.73, -0.73, -0.32], "O179": [0.93, -1.1, -1.69], "O161": [2.57, 0.87, -0.73], "Ge6": [-1.84, 2.42, -0.06], "Ge17": [0.77, 2.06, 2.45], "Ge22": [-1.91, -0.7, 2.63], "Ge10": [2.42, -2.14, 1.19], "Ge14": [-2.93, -1.76, 0.6], "H101": [-0.88, 3.51, -0.55], "Ge120": [1.68, -1.49, -3.18], "O143": [-1.16, -3.48, -1.67], "Ge100": [-3.2, 1.73, -1.94], "Ge2": [3.66, 2.07, -0.01], "O149": [-2.15, 1.43, -3.34], "Ge8": [-2.14, -3.91, -0.26], "O160": [-4.25, 0.34, -1.73], "Ge5": [-4.86, -0.56, -0.33], "Ge23": [-4.61, -3.3, 2.41], "Ge29": [5.3, -2.15, 4.05], "Ge32": [-3.34, -4.83, 3.95], "Ge15": [5.14, -4.91, 1.39]}}, "change of HSE06's formation energy in a cell of twice the area, eV": 0.14, "higher_forms_without_the_electronic_search": {"r²SCAN": [{"eV_higher": 0.36, "net_spin_moment_mu_B": 0, "new_bonds_angstrom": {"Ge14–O194": 1.77, "Ge100–O194": 1.99}, "broken_bonds_angstrom": {"Ge14–Ge23": 3.36}}, {"eV_higher": 0.5, "net_spin_moment_mu_B": 0, "new_bonds_angstrom": {"Ge9–O194": 1.81, "Ge100–O194": 1.96}, "broken_bonds_angstrom": {"Ge9–Ge17": 2.94}}]}}], "to_add_to_HSE06's_formation_energies_eV": {"with O from amorphous GeO₂ that is in equilibrium with the element Ge": 2.42}, "charges_tried_and_not_held": {"HSE06": {"+1": "a hole lay in the stack's own filled states, wholly or in part", "−1": "a hole lay in the stack's own filled states, wholly or in part"}, "r²SCAN": {"+1": "a hole lay in the stack's own filled states, wholly or in part", "−1": "a hole lay in the stack's own filled states, wholly or in part"}}, "agreement_of_the_functionals": {"formation_energies_of_one_sign": "2 of 2"}, "run_times": ["r²SCAN relaxation in our DFT code (193 atoms): 119 s on 16 vCPUs (AMD EPYC).", "search of the defect's forms with the learned potential PET-MAD, 2 runs (194 atoms): 264 to 391 s each on 16 vCPUs (AMD EPYC).", "r²SCAN single point with a search for lower states in our DFT code (193 atoms): 159 s on 16 vCPUs (AMD EPYC).", "r²SCAN rough single points on the proposed forms in our DFT code, 4 runs (194 atoms): 155 to 181 s each on 16 vCPUs (Intel Xeon 6975P-C, Intel Xeon Platinum 8375C).", "r²SCAN relaxation in our DFT code, 14 runs (193 to 194 atoms): 13 to 27 s each on one H100.", "relaxations with a learned potential, and not DFT, 4 runs (194 atoms): 5 to 8 s each on one shared H100.", "r²SCAN single point with a search for lower states in our DFT code, 3 runs (194 atoms): 13 s each on one H100.", "HSE06 relaxation in our DFT code (193 atoms): 317 s on 32 vCPUs (AMD EPYC).", "HSE06 single point with a search for lower states in our DFT code (193 atoms): 48 s on one H200.", "HSE06 relaxation in our DFT code, 6 runs (194 to 387 atoms): 17 to 86 s each on one H100.", "HSE06 single point with a search for lower states in our DFT code, 2 runs (194 atoms): 42 to 43 s each on one H100.", "HISS single point with a search for lower states in our DFT code, 2 runs (194 atoms): 57 s each on one H100.", "HISS single point with a search for lower states in our DFT code (193 atoms): 60 s on one H200.", "TASK single point with a search for lower states in our DFT code, 2 runs (194 atoms): 13 to 17 s each on one H100.", "TASK single point with a search for lower states in our DFT code (193 atoms): 150 s on 16 vCPUs (AMD EPYC).", "HSE06 relaxation in our DFT code (386 atoms): 55 s on one H200."]}